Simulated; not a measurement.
{"guest": "Zr", "face": "ε-TaN(10-11)", "about": "Zr in place of N, from the face inwards. That bears on whether it gathers at the face of a growing film of TaN, or is buried in it. The face was cut from the crystal with a = 5.21, c = 2.91 Å, with N outermost.", "method": "Plane-wave PAW DFT in VASP 6.6.1, with its usual datasets at 450 eV. rev-vdW-DF2 made the structures, from the proposals of the learned potential PET-MAD. RPBE, BEEF-vdW and r²SCAN+rVV10 are single points on those, with all lengths scaled to each one's own lattice. The face is an ideal one, in a small cell with no other defect, and energies are electronic unless they say otherwise. The slab is Ta45N45, 11.6 Å thick with its lowest 33 atoms held, in a cell of 0.84 nm² by 25.2 Å. Its k-mesh is 2×2 shifted for structures and 4×4 shifted for energies, which are extrapolated from a Gaussian smearing of 0.2 eV, and have a dipole correction. The slab's runs have no spin, and each state was tested for a magnet from one start in rev-vdW-DF2. Against rev-vdW-DF2's, lengths are +0.8% in RPBE, +0.4% in BEEF-vdW, -0.2% in r²SCAN+rVV10. The guest is counted from solid Zr, and the atom that it replaces from NH3 less 3/2 H2, in the gas, which needn't be in equilibrium with this compound.", "search": "One N atom was replaced in each of 4 of its planes. At each site, PET-MAD relaxed 32 starts up to 1.5 Å off the site, and DFT the lowest one or two that stayed within 2.4 Å of it and left the other atoms on theirs. Any structure in which whole planes of the film had slid was set aside, even if lower, since these values are for the unfaulted film. The guest may be lower between the atoms, on top of the face, or where a neighbour has filled the site, none of which is sought here, and nor is any barrier.", "known_errors": ["Our check against measurements, mostly quoted ones, had only lone atoms in pure metals, with no halogen and only two on a lattice site. It added the interstitials' zero-point energies. For the deepest H's energy against the enthalpy of solution in the bulk, in 14 cases (H), rev-vdW-DF2 was off by a mean 0.11 eV (24% of their mean size), and by 21% in the changes between them, which met our mark. The first figure is 42% in RPBE, 52% in BEEF-vdW and 23% in r²SCAN+rVV10. For the face's state against the deepest, beside the enthalpy of segregation, in 15 cases (C, S, Si and H), rev-vdW-DF2 was off by a mean 0.29 eV (23% of their mean size), and by 56% in the changes between them, which missed our mark. The first figure is 25% in RPBE, 25% in BEEF-vdW and 30% in r²SCAN+rVV10. Those on a lattice site were off by 0.70 eV (50%) and 0.75 eV (79%), against measurements that we had marked beforehand as weak.", "In random samples, the differences between a case's states and tops moved by a mean 0.01 eV (1% of their mean size) and at most 0.10 eV, in 174 cases, with two more k-points each way in rev-vdW-DF2. Lone atoms' formation energies then moved by a mean 0.01 eV (1% of their mean size) and at most 0.14 eV, in 171 cases. The Bader charges' grid wasn't tested.", "Our DFT code, a second code with its own datasets, differed on the energies between states and tops by a mean 0.02 eV (1% of their mean size) and at most 0.14 eV, in 122 cases, and in r²SCAN+rVV10 by a mean 0.02 eV (1% of their mean size) and at most 0.15 eV, in 122 cases. It didn't repeat the formation energies.", "On lattice sites, a larger slab moved those differences in rev-vdW-DF2 by a mean 0.11 eV (13% of their mean size) and at most 0.53 eV, in 18 cases, and the formation energies by a mean 0.09 eV (5% of their mean size) and at most 0.59 eV, in 20 cases.", "Between the atoms, a larger slab moved those differences in rev-vdW-DF2 by a mean 0.08 eV (4% of their mean size) and at most 0.37 eV, in 9 cases, and the formation energies by a mean 0.05 eV (4% of their mean size) and at most 0.20 eV, in 9 cases.", "With three times the starts, on the same potential, 1 of 119 states and 1 of 15 tops were new or over 0.05 eV lower."], "sites": [{"site_under_the_outermost_atoms_Å": 0.0, "the_guest_lies": "beside or over the vacancy, rather than in it", "formation_energy_eV": {"rev-vdW-DF2": 2.58, "RPBE": 2.25, "BEEF-vdW": 2.53, "r²SCAN+rVV10": 2.68, "range": "0.43 eV, 17% of their mean size", "signs": "agree"}, "energy_over_that_at_4.8_Å_eV": {"rev-vdW-DF2": -8.04, "RPBE": -7.69, "BEEF-vdW": -7.89, "r²SCAN+rVV10": -8.56, "range": "0.87 eV, 11% of their mean size", "signs": "agree"}, "in_rev-vdW-DF2": {"move_off_the_site_Å": 1.59, "height_over_the_clean_face's_outermost_atoms_Å": 0.96, "nearest_neighbours_Å": {"N": [2.2], "Ta": [2.75, 2.84, 3.26, 3.33]}, "bader_charge_e": 0.65, "largest_move_of_a_film_atom_Å": 0.17, "it_and_its_neighbours_Å": "Zr 0.00 0.00 0.96; N -0.52 1.26 -0.77; Ta -1.33 -0.66 -1.36; Ta 2.08 -0.55 -0.90; Ta 1.13 2.69 -0.49; Ta 0.14 -2.96 -0.56"}}, {"site_under_the_outermost_atoms_Å": 0.8, "the_guest_lies": "beside or over the vacancy, rather than in it", "formation_energy_eV": {"rev-vdW-DF2": 1.97, "RPBE": 1.48, "BEEF-vdW": 1.8, "r²SCAN+rVV10": 2.0, "range": "0.52 eV, 29% of their mean size", "signs": "agree"}, "energy_over_that_at_4.8_Å_eV": {"rev-vdW-DF2": -8.65, "RPBE": -8.46, "BEEF-vdW": -8.62, "r²SCAN+rVV10": -9.24, "range": "0.78 eV, 9% of their mean size", "signs": "agree"}, "in_rev-vdW-DF2": {"move_off_the_site_Å": 1.87, "height_over_the_clean_face's_outermost_atoms_Å": 0.92, "nearest_neighbours_Å": {"N": [2.09], "Ta": [2.84, 2.95, 3.0, 3.21]}, "bader_charge_e": 0.78, "largest_move_of_a_film_atom_Å": 0.22, "it_and_its_neighbours_Å": "Zr 0.00 0.00 0.92; N 0.61 -1.83 0.11; Ta -0.94 -1.42 -1.35; Ta 1.58 2.04 -0.51; Ta -1.81 1.56 -0.89; Ta 2.36 -1.23 -0.87"}}, {"site_under_the_outermost_atoms_Å": 2.4, "outcome": "No minimum was found with the guest on that site. DFT's starts ended 3 with one of the film's atoms moved by over 1.5 Å and 1 with the guest over 2.4 Å from the site."}, {"site_under_the_outermost_atoms_Å": 4.8, "the_guest_lies": "beside or over the vacancy, rather than in it", "formation_energy_eV": {"rev-vdW-DF2": 10.63, "RPBE": 9.94, "BEEF-vdW": 10.41, "r²SCAN+rVV10": 11.24, "range": "1.30 eV, 12% of their mean size", "signs": "agree"}, "in_rev-vdW-DF2": {"move_off_the_site_Å": 0.97, "height_over_the_clean_face's_outermost_atoms_Å": -4.54, "nearest_neighbours_Å": {"N": [2.31, 2.47], "Ta": [2.31, 2.44, 2.68, 2.73, 2.82, 3.04, 3.07, 3.42]}, "bader_charge_e": 0.45, "largest_move_of_a_film_atom_Å": 0.75, "it_and_its_neighbours_Å": "Zr 0.00 0.00 -4.54; N 0.68 -2.17 -4.17; Ta 1.21 0.87 -6.31; Ta -0.38 -1.16 -2.43; N -0.11 1.12 -2.34; Ta -1.24 -2.27 -5.23; Ta -1.85 1.77 -3.59; Ta 1.62 1.91 -3.23; Ta -2.56 0.41 -6.12; Ta 2.60 -1.32 -3.57; Ta 1.68 -2.53 -6.12"}}], "doubts": ["Some of these results are doubtful; see the notes after them."], "notes_on_the_results": {"doubts": ["The state at 4.8 Å isn't the lowest that was found. A structure with one of the film's atoms moved by over 1.5 Å lies 5.94 eV lower, in rev-vdW-DF2 on the structures' mesh, and such structures weren't sought for themselves."]}, "run_times": ["rev-vdW-DF2 single points on a crystal at several volumes in VASP, 2 runs (2 to 6 atoms): 289 to 472 s each on 16 vCPUs (AMD EPYC, Intel Xeon).", "RPBE single points on a crystal at several volumes in VASP, 2 runs (2 to 6 atoms): 52 to 100 s each on 16 vCPUs (AMD EPYC, Intel Xeon).", "BEEF-vdW single points on a crystal at several volumes in VASP, 2 runs (2 to 6 atoms): 356 to 478 s each on 16 vCPUs (AMD EPYC, Intel Xeon).", "r²SCAN+rVV10 single points on a crystal at several volumes in VASP, 2 runs (2 to 6 atoms): 272 to 345 s each on 16 vCPUs (AMD EPYC, Intel Xeon).", "a search with the learned potential PET-MAD, 5 runs (90 atoms): 77 to 110 s each on 16 vCPUs (AMD EPYC, Intel Xeon).", "rev-vdW-DF2 relaxation of a slab in VASP, with the learned potential PET-MAD choosing the steps, 11 runs (90 atoms): 694 to 5,327 s each on 16 vCPUs (AMD EPYC, Intel Xeon).", "rev-vdW-DF2 single point on a slab in VASP, with Bader's charges by critic2, 4 runs (90 atoms): 786 to 1,448 s each on 16 vCPUs (AMD EPYC).", "RPBE, BEEF-vdW and r²SCAN+rVV10 single points on a slab in VASP, 4 runs (90 atoms): 3,513 to 8,495 s each on 16 vCPUs (AMD EPYC, Intel Xeon).", "rev-vdW-DF2 test for spin in VASP, 4 runs (90 atoms): 1,275 to 2,139 s each on 16 vCPUs (AMD EPYC, Intel Xeon).", "rev-vdW-DF2 relaxation of a molecule, and its single points in four functionals, in VASP, 2 runs (2 to 4 atoms): 132 to 197 s each on 16 vCPUs (AMD EPYC, Intel Xeon)."]}